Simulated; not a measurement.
{"formula": "NbC", "space_group": "Fm-3m", "property": "the optical frequencies, with the atoms that move in each", "method": {"name": "lattice dynamics at Γ, starting from the crystal as relaxed in revTPSS", "program": "VASP 6.6.1", "run_in": "revTPSS", "as_run": ["VASP calculated the vibrations at Γ from displacements in revTPSS, for the relaxed crystal."], "in_general": "The harmonic frequencies at the zone centre of the primitive cell are calculated in the ground state's own method and magnetic order, for a metal or an insulator. They leave out the longitudinal shift, anharmonicity and the rest of the zone, so they can't show that a crystal is stable. Against 15 or more crystals' measurements, r²SCAN's and HSE06's highest frequency was typically 2 or 3% off, more if soft. Our DFT code gives the force constants, or VASP the forces on displaced atoms, from which our own scripts take them. The scripts impose the crystal's symmetry and the acoustic sum rule, and find the modes."}, "notes": ["VASP calculated the vibrations at Γ from displacements in revTPSS, for the relaxed crystal."], "structure": {"cell": {"a": 4.468}, "sites": [["Nb", "4a", 0, 0, 0], ["C", "4b", 0.5, 0.5, 0.5]], "relaxed_in": "revTPSS", "starting_structure": "a measured one from the Crystallography Open Database"}, "values": {"lowest_optical_vibration_at_Γ_in_cm⁻¹": 547, "highest_vibration_at_Γ_without_the_longitudinal_shift_in_cm⁻¹": 547}, "notes_on_the_results": {"notes": ["Optical vibrations at Γ in cm⁻¹: 547 (×3). Its kinetic energy is 89% C and 11% Nb.", "Each element's frequency in cm⁻¹, if one of its atoms moved in every primitive cell, all in step, with the other atoms held, as a root mean square over sites and directions: Nb 185 and C 515. That leaves out the forces between an atom and its own copies, the nearest 3.2 Å away, so an atom that moved alone could be far faster. The root mean square of all the frequencies at Γ, with the three acoustic ones as zero, is 387 cm⁻¹."]}, "run_times": {"this_calculation": ["VASP, revTPSS forces in one displaced cell for Γ phonons, 2 runs (2 atoms, 21×21×21 k-mesh): 50 to 54 s each on 16 vCPUs (AMD EPYC)."]}}